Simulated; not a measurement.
{"material": "amorphous Mo₄₆B₃₄Al₂₀", "nominal_atomic_percent": {"Al": 20.0, "B": 34.0, "Mo": 46.0}, "how_its_cells_were_made": "The learned potential PET-MAD-S 1.6 cooled 6 melts of about 100 atoms (starting temperature 3500 to 3800 K) at 96 to 100 K/ps, with its pressure corrected to DFT's, to 45% of their starting temperature, and then to 300 K in a few ps. VASP, in r²SCAN at one k-point, without spin, then relaxed each glass's atoms and volume at 0 K. So fast a quench leaves more disorder than a real glass has, and the composition may really crystallise or unmix.", "cell": "Number 1 of 5. One cell's values scatter about the glass's.", "atoms_in_the_cell": {"Al": 20, "B": 34, "Mo": 46}, "structure": {"method": "A learned potential's quench, relaxed in r²SCAN by VASP.", "cubic_cell_side_angstrom": 10.732, "positions_angstrom": {"Al": [[9.04, 0.35, 6.66], [6.7, 6.7, 8.73], [2.96, 7.01, 9.15], [0.93, 3.09, 5.13], [7.91, 8.88, 7.79], [2.17, 0.93, 0.57], [8.72, 0.23, 1.33], [9.13, 7.89, 1.43], [7.39, 3.64, 7.52], [9.43, 4.66, 3.87], [9.09, 0.79, 9.39], [5.28, 5.24, 7.19], [1.11, 8.35, 4.33], [2.46, 3.5, 0.22], [6.98, 7.06, 6.12], [4.87, 3.15, 3.44], [7.94, 9.13, 10.27], [8.18, 2.64, 0.38], [3.45, 9.49, 4.97], [7.79, 6.66, 3.3]], "B": [[5.07, 2.11, 9.23], [8.1, 5.4, 9.85], [2.04, 4.95, 3.69], [5.54, 4.72, 1.15], [3.51, 8.22, 0.19], [10.21, 7.46, 7.22], [2.34, 9.36, 0.88], [2.81, 2.86, 6.88], [2.09, 4.84, 1.87], [0.85, 1.24, 3.76], [9.96, 6.68, 4.59], [5.24, 6.31, 5.24], [0.83, 0.49, 9.48], [10.57, 4.16, 6.81], [2.03, 1.37, 6.84], [10.11, 1.13, 4.68], [5.63, 9.65, 6.46], [9.72, 7.95, 3.51], [0.45, 7.51, 0.62], [0.49, 4.04, 1.77], [1.55, 0.08, 7.86], [4.15, 1.13, 2.73], [1.16, 3.67, 9.11], [8.28, 8.9, 3.35], [4.8, 10.19, 3.08], [4.56, 0.35, 9.31], [6.98, 2.24, 5.77], [5.01, 7.76, 0.84], [7.39, 2.52, 4.06], [2.77, 6.09, 7.0], [0.9, 7.82, 9.64], [1.1, 8.57, 1.98], [3.11, 5.98, 2.66], [7.22, 9.94, 5.96]], "Mo": [[6.46, 1.29, 2.28], [9.78, 2.34, 2.77], [0.15, 9.67, 0.28], [0.12, 2.4, 0.01], [6.71, 4.52, 5.04], [3.23, 4.48, 8.6], [6.43, 0.59, 7.76], [0.62, 6.42, 2.65], [4.46, 7.79, 7.01], [3.42, 4.26, 5.3], [5.05, 2.64, 7.03], [3.84, 5.83, 0.57], [0.93, 5.51, 10.65], [2.2, 10.5, 2.84], [4.39, 10.37, 0.89], [8.98, 5.72, 6.54], [5.32, 8.88, 9.53], [9.12, 2.83, 5.76], [0.74, 5.79, 8.09], [6.5, 8.96, 1.88], [6.85, 6.55, 0.56], [8.02, 0.31, 4.19], [5.49, 0.7, 4.9], [3.82, 10.64, 7.25], [5.34, 6.03, 3.07], [9.55, 4.07, 8.95], [9.22, 8.64, 5.53], [2.2, 2.71, 2.73], [0.1, 1.89, 7.78], [5.97, 8.62, 4.43], [6.23, 4.11, 9.81], [3.23, 6.86, 4.77], [1.72, 8.25, 6.96], [0.91, 5.77, 5.53], [9.24, 4.99, 1.08], [2.57, 9.58, 9.39], [2.77, 1.84, 8.91], [7.15, 4.04, 2.36], [0.94, 10.6, 5.67], [3.1, 1.58, 4.94], [6.56, 0.68, 10.36], [10.33, 10.12, 3.19], [4.74, 2.58, 0.75], [9.44, 7.1, 9.48], [10.5, 9.49, 8.24], [3.5, 8.2, 2.48]]}}, "density": {"method": "The volume that VASP's r²SCAN gave after the learned potential's quench.", "known_error": "Against 31 measured amorphous metals it was 3% high on average, and its root-mean-square error in a change was 9%.", "g_per_cm3": 7.15}, "resistivity": {"method": "Calculated by the Kubo–Greenwood formula, in r²SCAN without spin, by our plane-wave PAW DFT code, at 500 eV on a shifted 3×3×3 mesh. The formula's delta function is broadened to a half-width of 0.1 eV at 1/e of its height. The conductivity is averaged over the axes. The structure is VASP's relaxed one, with no thermal motion, so the temperature enters only by the Fermi function. Spin–orbit coupling, localisation beyond the cell, and a real sample's impurities, voids and surfaces are left out.", "known_error": "It narrowly missed our bar on 93 measured amorphous metals with under 40% of Mn, Fe and Co. It was about 10% low on average, and the root-mean-square error of the logarithm was 26% (32% among films), against 53% for one constant. By a split made afterwards, the 71 that are based on transition metals give 21% against 28%, with 83% of clearly different pairs in the right order, where our bar is 85%. All ten that measure over 300 µΩ cm came out at 0.4 to 0.7 of that. Only one of the 93 held nitrogen, and none was a boride or phosphide of an early transition metal.", "cautions": ["Some of these results are doubtful; see the notes after them."], "at_300_k_microohm_cm": 223.0, "at_other_broadenings_microohm_cm": {"0.05 eV": 240.0, "0.2 eV": 201.0, "0.4 eV": 180.0}, "notes_on_the_results": {"cautions": ["In this cell, the program found no broadening at which the conductivity is level at 300 K.", "The ten checked alloys that were calculated at over 200 µΩ cm came out at 0.5 to 1.4 of their measured values, and mostly too low."]}}, "density_of_states": {"method": "Our sums over the same levels, in r²SCAN without spin, by our plane-wave PAW DFT code, each broadened by exp(−x²/s²) with s = 0.15 eV, and counting both spins.", "known_error": "It wasn't checked against measurements. A measured Sommerfeld coefficient is larger than the bare one, by the electrons' coupling to vibrations and spins.", "at_the_fermi_level_per_ev_and_atom": 0.43}, "run_times": ["r²SCAN ground state and Kubo–Greenwood sums in our DFT code (100 atoms): 92 s on 16 vCPUs (AMD EPYC)."]}